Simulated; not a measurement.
{"formula": "V3MoRh4", "space_group": "Pmma", "property": "relaxed structure and formation energy", "method": {"name": "r²SCAN", "program": "dft", "known_error": "On magnetic metals in our tests, it missed measured formation enthalpies by 0.08 eV per atom and volumes by 2% on average. Its competing phases and elements may have used any of our builds. Put on one zero, their energies agreed within 0.13 meV per atom in nine of ten, but about one magnetic run in fifty ended in another state."}, "notes": ["A learned potential took the relaxation's first steps, and DFT finished it. No distortion of lower symmetry was looked for, except any that an order of spins or orbitals brings, so the crystal may be unstable against one.", "The hull is built from a list of measured and predicted phases of these elements, in the same method. Most of those were relaxed by a learned potential and then loosely by DFT, which in a few left the potential's cell as it was.", "In our tests the cohesive energies of 22 transition metals missed by 0.4 eV per atom on average, and a compound carries its elements' errors in proportion.", "The states at the Fermi level are averaged over about 0.1 eV.", "A label such as V1 counts that element's sites, in the structure's order.", "The formation energy is relative to bcc V, bcc Mo and fcc Rh.", "Our list of phases has no other structure of this formula, so none was compared.", "r²SCAN can give a metal moments that are too large, or that the real one lacks, and can choose the wrong order."], "caution": "Some of these results are doubtful; see the notes after them.", "values": {"formation_energy_eV_per_atom": -0.332, "energy_above_hull_meV_per_atom": 51, "cohesive_energy_eV_per_atom": 5.51, "band_gap_eV": 0.0, "states_at_fermi_level_per_eV_per_atom": 0.91, "unenhanced_sommerfeld_coefficient_mJ_per_K2_per_mol_of_atoms": 2.14, "density_g_per_cm3": 9.95, "volume_Å3_per_atom": 13.77, "magnetic_order": "antiferromagnetic", "kind_of_order_is_decided_in_this_method": false, "net_moment_μB_per_formula_unit": 0.0, "dimensions_of_bonding": 3, "is_polar": false, "nearest_neighbours_Å": {"V–Rh": 2.64, "Mo–Rh": 2.67}, "neighbours": {"V1": "8 Rh (4 at 2.64 and 4 at 2.68 Å), 2 V at 2.73 Å and 2 Mo at 2.73 Å [cuboctahedron]", "V2": "8 Rh (4 at 2.65 and 4 at 2.68 Å) and 4 V at 2.73 Å [anticuboctahedron]", "V3": "8 Rh (4 at 2.66, 2 at 2.69 and 2 at 2.72 Å), 2 Mo at 2.72 Å and 2 V at 2.73 Å [anticuboctahedron]", "Mo": "8 Rh (4 at 2.67 and 4 at 2.70 Å) and 4 V (2 at 2.72 and 2 at 2.73 Å) [cuboctahedron]", "Rh1": "6 V (2 at 2.65, 2 at 2.66 and 2 at 2.68 Å), 2 Mo at 2.70 Å and 4 Rh (1 at 2.71, 2 at 2.73 and 1 at 2.75 Å) [cuboctahedron]", "Rh2": "6 V at 2.64 to 2.72 Å, 2 Mo at 2.67 Å and 4 Rh (1 at 2.68, 2 at 2.73 and 1 at 2.77 Å) [anticuboctahedron]"}, "lowest_mixture_of_other_formulas": [{"formula": "VRh", "space_group": "Cmmm", "share_of_atoms": 0.591, "formation_energy_eV_per_atom": -0.442, "structure_is_from": "the Materials Project"}, {"formula": "VRh3", "space_group": "P6_3/mmc", "share_of_atoms": 0.273, "formation_energy_eV_per_atom": -0.424, "structure_is_from": "the Materials Project"}, {"formula": "VMo11", "space_group": "Immm", "share_of_atoms": 0.136, "formation_energy_eV_per_atom": -0.041, "structure_is_by_analogy": true}], "energy_above_that_mixture_meV_per_atom": 51}, "structure": {"cell": {"a": 8.704, "b": 5.459, "c": 4.637}, "sites": [["V", "2a", 0, 0, 0], ["V", "2e", 0.25, 0, 0.3546], ["V", "2f", 0.25, 0.5, 0.3519], ["Mo", "2b", 0, 0.5, 0], ["Rh", "4h", 0, 0.2479, 0.5], ["Rh", "4k", 0.25, 0.2458, 0.8555]], "relaxed_in": "r²SCAN", "before_relaxation": {"source": "a calculated one from the Alexandria database", "space_group": "Pmma", "cell": {"a": 8.764, "b": 5.482, "c": 4.673}, "sites": [["V", "2a", 0, 0, 0], ["V", "2e", 0.25, 0, 0.3494], ["V", "2f", 0.25, 0.5, 0.3518], ["Mo", "2b", 0, 0.5, 0], ["Rh", "4h", 0, 0.2472, 0.5], ["Rh", "4k", 0.25, 0.2458, 0.8566]]}}, "notes_on_the_results": {"notes": ["The VRh₃ in the mixture lies 9 meV per atom below a measured form, which is in space group Pm-3m (COD 1523066).", "The magnetic order is undecided, since the lowest states are too close to rank with confidence.", "In its magnetic order, a distortion shifts atoms by up to 0.04 Å, which is averaged out in the structure that is given."]}, "run_times": {"relaxation_and_ground_state": ["The learned potential PET-OMat, first guess at the structure, which DFT may not use (16 atoms): 13 s on 4 vCPUs (Intel Xeon).", "r²SCAN single point, 2 runs (16 atoms): 22 s (144 k-points, light settings) and 39 s (48 k-points, spin-polarised) on 4 vCPUs (Intel Xeon).", "r²SCAN single point, 19 runs (spin-polarised): from 12 s (16 atoms, 144 k-points, light settings) to 2.1 min (32 atoms, 240 k-points) on 16 vCPUs, summing to 12 min.", "r²SCAN relaxation, 5 runs (spin-polarised): from 31 s (16 atoms, 180 k-points, 5 steps) to 2.1 min (32 atoms, 96 k-points, 6 steps) on 16 vCPUs, summing to 6.5 min.", "r²SCAN single point with band energies (32 atoms, 240 k-points, bands at 114 k-points, spin-polarised): 3.6 min on 16 vCPUs (AMD EPYC).", "Together these used 5.9 vCPU-hours."]}}